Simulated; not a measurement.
{"formula": "C3H5N5", "space_group": "P2_1/c", "property": "relaxed structure and formation energy", "method": {"name": "r²SCAN+rVV10", "program": "dft", "known_error": "On molecular and organic crystals with hydrogen in our tests, none with a Hubbard U, it put 14 formation energies 0.1 eV per atom below their measured enthalpies, and made volumes 5% too small, on average. Its competing phases and elements may have used any of our builds. Put on one zero, their energies agreed within 0.13 meV per atom in nine of ten, but about one magnetic run in fifty ended in another state."}, "notes": ["The hull is built from a list of measured and predicted phases of these elements, in the same method. Most of those were relaxed by a learned potential and then loosely by DFT, which in a few left the potential's cell as it was.", "The formation energy leaves out zero-point energy, which matters with so much hydrogen, and in our tests those of compounds rich in N–H bonds lay 0.06 to 0.19 eV per atom below their measured enthalpies.", "The cohesive energy is relative to free atoms, and not to free molecules.", "An organic compound can lie far above the hull and still keep, since its bonds change only over high barriers.", "The groups are judged by their atoms' distances, and leave out bonds to metals.", "A label such as C1 counts that element's sites, in the structure's order.", "The formation energy is relative to graphite, H₂ molecules and N₂ molecules.", "Our list of phases has no other structure of this formula, so none was compared.", "In a crystal of molecules, the gap in r²SCAN+rVV10 was typically 35 to 45% narrower than by G₀W₀ in our tests."], "structure": {"cell": {"a": 9.838, "b": 3.546, "c": 12.776, "beta": 100.03}, "sites": [["C", "4e", 0.1295, 0.209, 0.1299], ["C", "4e", 0.2969, 0.1748, 0.028], ["C", "4e", 0.3364, 0.547, 0.6958], ["H", "4e", 0.037, 0.7619, 0.7943], ["H", "4e", 0.0598, 0.5604, 0.9219], ["H", "4e", 0.2708, 0.171, 0.3724], ["H", "4e", 0.4055, 0.6772, 0.7619], ["H", "4e", 0.4344, 0.1448, 0.9244], ["N", "4e", 0.0027, 0.1867, 0.641], ["N", "4e", 0.1694, 0.2141, 0.5372], ["N", "4e", 0.2109, 0.0377, 0.2134], ["N", "4e", 0.3383, 0.2286, 0.9355], ["N", "4e", 0.3873, 0.0102, 0.1078]], "relaxed_in": "r²SCAN+rVV10", "before_relaxation": {"source": "a measured one from the Crystallography Open Database", "space_group": "P2_1/c", "cell": {"a": 9.863, "b": 3.718, "c": 12.961, "beta": 99.64}, "sites": [["C", "4e", 0.1292, 0.2155, 0.1293], ["C", "4e", 0.2954, 0.1707, 0.0284], ["C", "4e", 0.3332, 0.5349, 0.6937], ["H", "4e", 0.0272, 0.739, 0.803], ["H", "4e", 0.0486, 0.579, 0.9162], ["H", "4e", 0.2799, 0.202, 0.3857], ["H", "4e", 0.3911, 0.651, 0.7524], ["H", "4e", 0.42, 0.144, 0.9265], ["N", "4e", 0.0034, 0.1788, 0.6406], ["N", "4e", 0.1688, 0.2183, 0.5372], ["N", "4e", 0.2089, 0.0531, 0.212], ["N", "4e", 0.3371, 0.2167, 0.9368], ["N", "4e", 0.3848, 0.0133, 0.1067]]}}, "values": {"formation_energy_eV_per_atom": -0.174, "energy_above_hull_meV_per_atom": 47, "cohesive_energy_eV_per_atom": 4.7, "band_gap_eV": 3.94, "gap_is_direct": false, "least_direct_gap_eV": 4.13, "density_g_per_cm3": 1.68, "volume_Å3_per_atom": 8.44, "magnetic_order": "none", "covalent_groups_of_non_metals_per_formula_unit": {"C3H5N5": 1}, "dimensions_of_bonding": 0, "is_polar": false, "nearest_neighbours_Å": {"H–N": 1.01, "C–H": 1.09, "C–N": 1.32}, "neighbours": {"C1 and C2": "3 N at 1.33 to 1.36 Å", "C3": "1 H at 1.09 Å and 2 N at 1.32 and 1.33 Å (N–C–N 128°)", "H1": "1 N at 1.01 Å, facing 1 N at 2.40 Å (N–H···N 130°)", "H2 and H5": "1 N at 1.02 to 1.03 Å, facing 1 N at 1.93 to 1.95 Å (N–H···N 175 to 176°)", "H3": "1 N at 1.02 Å, facing 1 N at 2.07 Å (N–H···N 154°)", "H4": "1 C at 1.09 Å", "N1 and N4": "2 H at 1.01 to 1.03 Å (119° apart) and 1 C at 1.33 Å", "N2, N3 and N5": "2 C at 1.32 to 1.36 Å (114 to 116° apart)"}, "lowest_mixture_of_other_formulas": [{"formula": "C3H6N6", "space_group": "P2_1/c", "share_of_atoms": 0.962, "formation_energy_eV_per_atom": -0.23}, {"formula": "C", "share_of_atoms": 0.038}], "energy_above_that_mixture_meV_per_atom": 47}, "measured": ["Measured at 298 K: a = 9.863 Å, b = 3.718 Å, c = 12.961 Å and β = 99.64° (Acta Crystallographica E, 2007; COD 2214190). The relaxed volume is 6.3% smaller. In the measured cell, the relaxed fractional coordinates put every atom but H within 0.07 Å of its measured place, and every H within 0.22 Å. A measured place of H is often rough, above all where it was found with X-rays, which hardly see H and put it too near the atom that it is bonded to.", "Measured: volume 9.01 Å³/atom (298 K, diffraction).", "Measured: volume 9.31 Å³/atom (295 K, diffraction)."], "notes_on_the_results": {"notes": ["DFT reaches this structure both by itself and after a learned potential has taken the relaxation's first steps. No distortion of lower symmetry was looked for, except any that an order of spins or orbitals brings, so the crystal may be unstable against one.", "Its volume ends 6% smaller than in the measured structure from which it began. The calculation leaves out thermal and zero-point expansion.", "The strongest bonds, judged by their lengths, form separate C₃H₅N₅ groups, and the shortest contact between those is H–N at 1.93 Å. Between atoms other than H it is N–N at 2.95 Å.", "The relaxed crystal is itself among the listed phases, and the Materials Project or the COD lists a sample in its space group.", "No moments survive from a start with parallel spins.", "The band gap is indirect, from the zone-boundary point k = (0.5, 0, 0) to the zone-boundary point k = (0, 0.5, 0). The least direct gap lies at Γ. Here k is in the reciprocal axes of the conventional cell."]}, "run_times": {"relaxation_and_ground_state": ["The learned potential PET-MAD, first guess at the structure, which DFT may not use (52 atoms): 22 s on 4 vCPUs (AMD EPYC).", "r²SCAN+rVV10 single point, 2 runs (52 atoms, 24 k-points, spin-polarised): 16 to 18 s each on 16 vCPUs (Intel Xeon).", "r²SCAN+rVV10 relaxation, 5 runs (52 atoms): from 7 s (16 k-points, 8 steps) to 36 s (16 k-points, 9 steps) on 16 vCPUs, summing to 97 s.", "r²SCAN+rVV10 single point with band energies, 2 runs (52 atoms, 24 k-points): 11 s (bands at 53 k-points) and 19 s (bands at 27 k-points) on 16 vCPUs (Intel Xeon).", "Together these used 44 vCPU-minutes."]}}